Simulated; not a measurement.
{"material": "amorphous SiO₂/largely crystalline HfO₂ with an oxide layer of 75% W and 25% Sr", "family": "dipole layers between amorphous silica and largely crystalline hafnia", "design": {"dopant": "W", "codopant": "Sr", "share": 25}, "added_cations_1e14_per_cm2": {"Sr": 1.81, "W": 5.44}, "method": "Learned potentials made this structure. NEP89 quenched the two films, and PET-MAD relaxed them, and then, with every mass set to 25 u, melted the middle of the stack at 5000 K, held it at 3200 K for 4.5 ps, cooled it to 1400 K in 9 ps and then to 100 K, and relaxed it. r²SCAN at 500 eV (PAW, Γ point, dipole correction) then relaxed it for up to 12 steps, towards 0.12 eV/Å. Atoms tagged 0 stayed where the potentials put them, and those tagged 2 moved as one body. The undoped stacks' and crystalline oxides' values were calculated beforehand in the DFT code, with the same PAW files. A threshold shift is the vacuum step of a blank, which is the same stack with a layer of HfO₂, less this stack's.", "check_against_measurements": "This method missed its check: for six elements, differences between mean shifts were 0.32 V off, where 0.25 was allowed and predicting no change gives 0.44. That supports a large change's direction, and not its size. The other quantities are unchecked. Measured with Sr alone, in other stacks: the most negative of five caps of unknown dose (Kirsch et al., Applied Physics Letters, 2008), whose shifts were 0.25 to 0.6 V in size (Sivasubramani et al., VLSI Symposium 2007). No measured shift was compared for W.", "limits": "There is no silicon channel, gate metal or fixed charge, and the layer was put at the interface by hand. The potentials have no explicit long-range electrostatics. PET-MAD's energies favour large dipoles more than r²SCAN's do, so it probably exaggerates differences between layers. The slab's free faces can set its gap. The melt's height is fixed by an assumed volume for each oxide, which the added thickness mostly repeats.", "note": "This is one small glass. Its step scatters from glass to glass by 0.6 to 1.2 V, depending on the layer, so only the mean of many is a prediction. A state's shares are as the DFT code divides it among the atoms, and another division would give other shares.", "zero_of_the_shifts": "The blank only adds HfO₂ to HfO₂, which should shift nothing, yet its vacuum step lies 0.26 ± 0.05 V from that of the stack with no layer, for an unknown cause. So the zero of these shifts is unsure by about that much, and those from the blank were mostly more negative than the measured ones.", "threshold_shift_of_all_cells_V": {"mean": -0.501, "standard_error": 0.077, "cells": 128, "mean_from_the_stack_with_no_layer": -0.236}, "r2SCAN": {"vacuum_step_hafnia_less_silica_eV": -2.596, "slab_gap_eV": 2.103, "highest_filled_state_shares": {"O": 0.95, "Si": 0.05, "Hf": 0.0, "Sr": 0.0, "W": 0.0}, "lowest_empty_state_shares": {"O": 0.35, "Si": 0.0, "Hf": 0.05, "Sr": 0.0, "W": 0.6}, "threshold_shift_V": 1.301, "largest_force_left_eV_per_angstrom": 0.078, "dopants": {"Sr": {"effective_coordination_number": 4.89, "oxygen_bond_angstrom": 2.559, "share_of_its_oxygens_on_Si": 0.33, "share_of_its_oxygens_on_Hf": 0.11}, "W": {"effective_coordination_number": 4.53, "oxygen_bond_angstrom": 1.842, "share_of_its_oxygens_on_Si": 0.14, "share_of_its_oxygens_on_Hf": 0.54}}, "Si_O_Si_bridges": 46, "oxygens_on_one_Si": 5, "O_O_bonds": 0}, "structure_from_the_learned_potentials": {"cell_angstrom": [10.5, 10.5, 30.0], "elements": "O O Si O O O O Si O O O Si O O O Si O Si Si O O O O O O O Si O Si Si O O O Si O O Si O Si O Si O O O O Si O O Si O Si O O O O Si O O Si O O Si Si O O Si Si O Si Si O O O O Hf O O O O O O O O O Hf Hf O Hf Hf O O Hf O Hf O O O Hf O Hf Hf O O O O O O Hf Hf O O O Hf Hf O O Hf O Hf O O Hf O O O Hf O O O O Hf Hf O Hf O O O Hf O O O O Hf Hf O O O Sr W W O W O W Sr O O O O O O O O O O O W O W O O O", "tags": "1000100110000110010010110010011010101111100110011111001110000100111100112212111222122212111221121121212122212211121212112222122111122211211121211111111111111111111111111111", "positions_angstrom": [[6.502, 9.048, 9.758], [10.329, 9.98, 5.309], [3.38, 1.358, 6.012], [6.757, 5.049, 8.206], [0.604, 9.331, 9.914], [6.169, 8.656, 5.508], [4.841, 9.188, 7.691], [3.817, 8.894, 11.625], [5.84, 4.986, 12.619], [3.032, 5.545, 5.083], [8.821, 7.913, 5.384], [7.364, 7.682, 6.052], [7.902, 3.769, 6.237], [8.776, 7.664, 9.905], [3.539, 1.836, 10.454], [0.332, 0.782, 6.127], [10.494, 8.426, 7.417], [4.295, 2.02, 9.002], [10.331, 9.633, 8.506], [9.469, 2.91, 8.233], [8.995, 5.236, 9.773], [4.723, 3.605, 8.833], [5.347, 5.893, 10.236], [5.452, 0.862, 9.131], [10.488, 4.592, 6.528], [1.016, 7.548, 5.118], [9.9, 3.943, 9.449], [3.54, 8.05, 5.746], [9.413, 3.357, 6.672], [5.888, 6.409, 11.702], [0.006, 3.162, 13.345], [0.295, 0.471, 7.73], [9.915, 3.07, 10.828], [10.304, 8.426, 5.787], [4.872, 7.688, 12.137], [1.853, 0.997, 5.691], [0.69, 8.502, 11.33], [7.439, 6.829, 11.704], [3.931, 1.496, 12.016], [5.7, 3.223, 17.268], [9.94, 9.088, 14.061], [9.912, 2.078, 5.805], [6.963, 6.157, 5.748], [6.672, 3.644, 10.53], [0.866, 4.541, 8.997], [3.625, 4.202, 5.85], [1.872, 6.428, 7.249], [2.261, 8.476, 11.837], [7.856, 8.573, 9.024], [3.972, 9.228, 10.057], [5.873, 4.57, 9.45], [10.342, 9.297, 12.523], [3.558, 1.579, 7.619], [3.666, 2.724, 5.16], [5.312, 2.324, 12.408], [5.195, 9.748, 9.143], [4.151, 10.371, 12.331], [4.324, 0.111, 5.545], [2.386, 6.914, 5.765], [5.187, 4.408, 6.217], [7.48, 7.823, 7.651], [9.0, 6.411, 10.989], [4.714, 9.126, 6.089], [2.556, 3.998, 7.073], [0.058, 7.031, 11.325], [9.389, 3.69, 12.235], [6.401, 3.512, 12.13], [1.409, 4.547, 15.33], [6.7, 4.818, 6.594], [1.29, 4.928, 7.485], [9.228, 5.258, 12.255], [8.743, 9.896, 8.726], [6.339, 5.696, 24.852], [1.089, 8.45, 23.092], [2.923, 3.251, 19.631], [1.081, 5.722, 22.9], [1.579, 1.686, 19.06], [0.872, 9.29, 14.928], [8.474, 4.627, 14.965], [4.593, 8.452, 23.08], [4.591, 0.477, 22.895], [6.339, 0.446, 24.848], [6.317, 7.149, 21.04], [2.836, 5.698, 24.846], [9.842, 9.57, 23.389], [8.087, 1.733, 24.485], [2.783, 4.58, 21.23], [8.088, 6.982, 24.482], [1.145, 0.581, 20.791], [2.821, 1.848, 21.159], [0.664, 0.157, 17.136], [4.589, 1.735, 24.478], [4.588, 3.201, 23.089], [4.57, 0.738, 20.827], [5.709, 1.17, 15.436], [9.839, 8.135, 24.917], [6.387, 9.784, 21.14], [9.638, 8.674, 19.51], [6.337, 8.137, 24.904], [4.609, 5.978, 20.805], [4.589, 6.987, 24.473], [9.954, 7.066, 20.688], [6.337, 2.887, 24.913], [9.93, 1.838, 20.702], [1.085, 3.198, 23.089], [9.836, 5.693, 24.852], [8.095, 8.447, 23.092], [1.363, 5.247, 17.322], [9.834, 4.317, 23.382], [9.835, 2.885, 24.91], [6.325, 1.873, 21.028], [9.756, 4.576, 21.191], [8.052, 5.965, 20.765], [2.835, 4.318, 23.382], [1.76, 6.728, 18.784], [2.842, 8.137, 24.903], [2.944, 8.518, 19.525], [9.842, 0.445, 24.861], [9.585, 3.372, 19.421], [2.843, 7.119, 21.026], [2.836, 2.886, 24.909], [2.842, 9.57, 23.378], [8.094, 0.471, 22.904], [4.59, 5.722, 22.896], [4.748, 7.384, 19.236], [1.087, 1.734, 24.481], [2.843, 0.446, 24.846], [4.549, 2.076, 19.284], [10.153, 8.322, 17.475], [9.77, 9.862, 21.244], [6.242, 3.304, 19.485], [6.339, 4.318, 23.383], [8.085, 3.194, 23.089], [1.086, 6.984, 24.481], [2.87, 9.817, 21.23], [7.985, 4.649, 19.223], [8.086, 5.721, 22.9], [1.156, 5.906, 20.72], [6.349, 4.59, 21.205], [1.671, 6.965, 16.148], [1.084, 0.475, 22.9], [7.39, 6.925, 16.064], [6.345, 9.57, 23.378], [8.074, 0.789, 20.752], [1.066, 9.443, 19.518], [7.901, 3.03, 12.73], [2.542, 3.546, 17.512], [6.612, 9.284, 15.467], [8.888, 6.181, 15.616], [6.273, 8.574, 19.498], [6.312, 8.849, 17.76], [4.584, 2.304, 16.205], [8.046, 9.915, 19.295], [1.875, 3.501, 13.888], [9.026, 2.146, 15.078], [3.753, 3.272, 14.951], [7.948, 2.143, 19.13], [2.312, 4.71, 12.788], [3.282, 1.208, 16.866], [8.792, 10.053, 14.627], [9.871, 5.688, 17.068], [10.31, 2.848, 17.438], [2.731, 9.033, 17.427], [1.201, 1.976, 15.32], [9.584, 7.477, 14.455], [4.622, 9.788, 19.421], [1.34, 1.782, 17.107], [2.7, 2.021, 12.948], [1.206, 8.621, 16.607], [7.899, 7.465, 19.297], [0.958, 4.408, 19.285], [4.541, 4.6, 19.358]]}, "structure_after_r2SCAN": {"cell_angstrom": [10.5, 10.5, 30.0], "elements": "O O Si O O O O Si O O O Si O O O Si O Si Si O O O O O O O Si O Si Si O O O Si O O Si O Si O Si O O O O Si O O Si O Si O O O O Si O O Si O O Si Si O O Si Si O Si Si O O O O Hf O O O O O O O O O Hf Hf O Hf Hf O O Hf O Hf O O O Hf O Hf Hf O O O O O O Hf Hf O O O Hf Hf O O Hf O Hf O O Hf O O O Hf O O O O Hf Hf O Hf O O O Hf O O O O Hf Hf O O O Sr W W O W O W Sr O O O O O O O O O O O W O W O O O", "tags": "1000100110000110010010110010011010101111100110011111001110000100111100112212111222122212111221121121212122212211121212112222122111122211211121211111111111111111111111111111", "positions_angstrom": [[6.503, 9.049, 9.762], [10.329, 9.98, 5.309], [3.38, 1.358, 6.012], [6.757, 5.049, 8.206], [0.627, 9.311, 9.893], [6.169, 8.656, 5.508], [4.841, 9.188, 7.691], [3.806, 8.886, 11.604], [5.806, 4.981, 12.607], [3.032, 5.545, 5.083], [8.821, 7.913, 5.384], [7.364, 7.682, 6.052], [7.902, 3.769, 6.237], [8.763, 7.664, 9.916], [3.518, 1.837, 10.436], [0.332, 0.782, 6.127], [10.494, 8.426, 7.417], [4.295, 2.021, 8.991], [10.331, 9.633, 8.506], [9.469, 2.91, 8.233], [8.997, 5.233, 9.757], [4.723, 3.605, 8.833], [5.325, 5.897, 10.224], [5.447, 0.861, 9.148], [10.488, 4.592, 6.528], [1.016, 7.548, 5.118], [9.907, 3.942, 9.432], [3.54, 8.05, 5.746], [9.413, 3.357, 6.672], [5.87, 6.403, 11.684], [-0.055, 3.122, 13.296], [0.295, 0.471, 7.73], [9.89, 3.055, 10.802], [10.304, 8.426, 5.787], [4.866, 7.687, 12.136], [1.853, 0.997, 5.691], [0.689, 8.48, 11.298], [7.423, 6.806, 11.7], [3.914, 1.482, 11.983], [5.587, 3.143, 17.199], [9.874, 9.03, 13.969], [9.912, 2.078, 5.805], [6.963, 6.157, 5.748], [6.66, 3.66, 10.521], [0.874, 4.535, 9.0], [3.625, 4.202, 5.85], [1.872, 6.428, 7.249], [2.254, 8.468, 11.831], [7.854, 8.573, 9.022], [3.969, 9.22, 10.044], [5.861, 4.579, 9.436], [10.3, 9.293, 12.449], [3.558, 1.579, 7.619], [3.666, 2.724, 5.16], [5.281, 2.318, 12.394], [5.199, 9.746, 9.138], [4.142, 10.366, 12.312], [4.324, 0.111, 5.545], [2.386, 6.914, 5.765], [5.187, 4.408, 6.217], [7.48, 7.823, 7.651], [8.996, 6.401, 10.973], [4.714, 9.126, 6.089], [2.556, 3.998, 7.073], [0.055, 7.008, 11.324], [9.336, 3.672, 12.189], [6.364, 3.51, 12.106], [1.349, 4.487, 15.249], [6.7, 4.818, 6.594], [1.29, 4.928, 7.485], [9.206, 5.24, 12.239], [8.748, 9.895, 8.745], [6.168, 5.571, 24.737], [0.918, 8.325, 22.976], [2.758, 3.143, 19.534], [0.909, 5.597, 22.785], [1.382, 1.602, 18.967], [0.807, 9.235, 14.827], [8.406, 4.567, 14.861], [4.422, 8.327, 22.965], [4.42, 0.352, 22.78], [6.168, 0.321, 24.732], [6.148, 7.021, 20.92], [2.665, 5.572, 24.731], [9.67, 9.445, 23.274], [7.916, 1.608, 24.369], [2.613, 4.466, 21.125], [7.917, 6.856, 24.367], [0.973, 0.473, 20.675], [2.654, 1.736, 21.055], [0.573, 0.077, 17.026], [4.418, 1.609, 24.363], [4.416, 3.075, 22.974], [4.402, 0.627, 20.714], [5.61, 1.082, 15.364], [9.668, 8.009, 24.801], [6.241, 9.648, 21.004], [9.469, 8.566, 19.383], [6.166, 8.012, 24.788], [4.438, 5.862, 20.699], [4.417, 6.862, 24.358], [9.79, 6.949, 20.564], [6.165, 2.762, 24.798], [9.764, 1.73, 20.612], [0.914, 3.072, 22.974], [9.665, 5.568, 24.737], [7.924, 8.322, 22.976], [1.231, 5.182, 17.213], [9.663, 4.191, 23.267], [9.664, 2.76, 24.794], [6.164, 1.745, 20.911], [9.595, 4.456, 21.083], [7.9, 5.849, 20.649], [2.664, 4.193, 23.267], [1.616, 6.636, 18.709], [2.671, 8.011, 24.788], [2.774, 8.409, 19.428], [9.671, 0.319, 24.746], [9.445, 3.257, 19.31], [2.683, 7.011, 20.943], [2.665, 2.761, 24.794], [2.671, 9.444, 23.263], [7.923, 0.346, 22.789], [4.419, 5.596, 22.781], [4.575, 7.266, 19.121], [0.916, 1.608, 24.366], [2.672, 0.32, 24.73], [4.383, 1.967, 19.18], [9.98, 8.259, 17.355], [9.606, 9.743, 21.13], [6.09, 3.189, 19.376], [6.168, 4.193, 23.268], [7.914, 3.068, 22.974], [0.914, 6.858, 24.365], [2.693, 9.709, 21.121], [7.847, 4.544, 19.116], [7.915, 5.596, 22.785], [0.994, 5.802, 20.616], [6.187, 4.469, 21.095], [1.477, 6.911, 16.07], [0.913, 0.35, 22.785], [7.318, 6.858, 15.942], [6.174, 9.444, 23.263], [7.922, 0.672, 20.63], [0.902, 9.345, 19.398], [7.859, 3.01, 12.693], [2.394, 3.439, 17.426], [6.493, 9.184, 15.294], [8.82, 6.12, 15.5], [6.094, 8.44, 19.371], [6.146, 8.744, 17.649], [4.482, 2.215, 16.131], [7.922, 9.831, 19.152], [1.794, 3.449, 13.795], [8.9, 2.027, 14.947], [3.697, 3.233, 14.899], [7.802, 2.04, 19.028], [2.222, 4.657, 12.697], [3.154, 1.128, 16.763], [8.716, 9.982, 14.541], [9.753, 5.604, 16.987], [10.17, 2.758, 17.314], [2.612, 8.914, 17.342], [1.079, 1.892, 15.214], [9.522, 7.422, 14.343], [4.447, 9.68, 19.318], [1.225, 1.724, 16.992], [2.664, 1.98, 12.915], [1.06, 8.589, 16.528], [7.733, 7.364, 19.192], [0.801, 4.319, 19.175], [4.372, 4.493, 19.258]]}, "run_times": ["melt and quench of 2 cells with the learned potential PET-MAD, 64 runs (172 atoms): 2,326 to 5,954 s each on 4 vCPUs (AMD EPYC, Intel Xeon).", "r²SCAN relaxation, 128 runs (172 atoms): 147 to 1,812 s each on 16 vCPUs (AMD EPYC, Intel Xeon).", "HSE06 single point, 4 runs (172 atoms): 486 to 867 s each on 16 vCPUs (AMD EPYC, Intel Xeon)."]}